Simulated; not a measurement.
{"formula": "Ca2Pd5Ga2Al", "space_group": "P4/mbm", "property": "orbital make-up of the electronic states", "method": {"name": "r²SCAN, with Löwdin's projections of the states", "program": "our DFT code", "known_error": "In our tests on 61 crystals, our DFT code and VASP agreed within 0.05 eV on a centre and 1 point on a share nine times in ten, but another choice of orbitals often changes a share by 10 to 60% of itself, and typically moves a centre by 0.1 eV, or by 0.3 for an early metal's d and 0.7 for a metal's p."}, "notes": ["Our DFT code projects the states on free atoms' orbitals, made orthogonal by Löwdin's method, and our own script averages over energy, so counts and shares are approximate.", "A shell's centre is the mean energy of the middle 80% of its filled states, over all its element's atoms, and its marks are the means around their 10% and 90% points. Its count includes its share of the bonds, so a formally empty shell has one too.", "Energies are from the Fermi level, and states are counted down to −12 eV, or −17 for Ga 4s, Ga 4p and Al 3p. A shell may have gaps between its marks, so its centre is a mean and needn't be a level. Weight in a distant band can pull a mark far out, and the centre too.", "Densities of states are of both spins, and are converged to about 5%, except beside narrow peaks and in dips. Those at the Fermi level are averaged over about 0.1 eV, so beside a steep edge they take in its tail.", "The rest of the states lies in shells that aren't named, such as most elements' outer s, or in no orbital, as between the atoms. Most metals' empty p shells aren't projected on, so their neighbours' counts and shares take in part of that weight.", "The empty d shell of Ca is projected on for the shares, and not for the counts.", "The d shell of Ca is wide enough to take in part of the neighbours' states, so its weight at the Fermi level can be too high."], "values": {"filled_shells": {"Pd 4d": {"electrons_per_atom": 9.4, "centre_eV": -3.39, "lower_mark_eV": -4.7, "upper_mark_eV": -2.1}, "Ga 4s": {"electrons_per_atom": 1.2, "centre_eV": -7.2, "lower_mark_eV": -8.9, "upper_mark_eV": -2.2}, "Ga 4p": {"electrons_per_atom": 2.4, "centre_eV": -3.24, "lower_mark_eV": -5.9, "upper_mark_eV": -0.5}, "Al 3p": {"electrons_per_atom": 2.3, "centre_eV": -3.06, "lower_mark_eV": -5.8, "upper_mark_eV": -0.6}}, "states_at_the_fermi_level_per_eV_per_atom": 0.31, "mean_states_per_eV_per_atom_in_ranges_from_the_fermi_level": {"−1.5 to 0 eV": 0.36, "−0.3 to 0 eV": 0.3, "0 to 0.3 eV": 0.38, "0 to 1.5 eV": 0.45}, "shares_at_the_fermi_level_percent": {"Pd 4d": 27, "Ga 4p": 27, "Ca 3d": 13, "Al 3p": 9, "Ga 4s": 6, "the rest": 18}, "states_at_the_fermi_level_per_eV_per_atom_of_its_element": {"Ca 3d": 0.2, "Pd 4d": 0.17, "Ga 4s": 0.091, "Ga 4p": 0.42, "Al 3p": 0.29}}, "structure": {"cell": {"a": 10.207, "c": 3.344}, "sites": [["Ca", "4g", 0.1737, 0.6737, 0], ["Pd", "2c", 0, 0.5, 0.5], ["Pd", "8j", 0.0573, 0.1963, 0.5], ["Ga", "4g", 0.372, 0.872, 0], ["Al", "2a", 0, 0, 0]], "relaxed_in": "r²SCAN", "starting_structure": "a calculated one from the Alexandria database"}, "ground_state": {"method": "r²SCAN", "program": "our DFT code", "energy_above_hull_meV_per_atom": 86, "magnetic_order": "none"}, "notes_on_the_results": {"notes": ["Within 1.5 eV of the Fermi level the density of states, per eV and atom and averaged over about 0.1 eV, is highest (0.58) at +0.95 eV. Within 1.5 eV of the Fermi level it is lowest (0.25) at the lower end of that range."]}, "run_times": {"this_property": ["Our DFT code, r²SCAN single point with density of states, 2 runs (20 atoms, 176 k-points, 980-point k-mesh for the density of states): 79 to 80 s each on 16 vCPUs (Intel Xeon).", "Of these, the runs added for the analysis of the shells (methods run: r²SCAN) used 21 vCPU-minutes.", "Of these, the runs added for the analysis of the Fermi level (methods run: r²SCAN) used 21 vCPU-minutes.", "A calculation may also rest on runs that weren't added for it."]}}